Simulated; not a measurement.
{"formula": "Ti9In2Ga", "space_group": "P4/mmm", "property": "plasma frequency and Fermi velocity", "method": {"name": "r²SCAN", "program": "The DFT code and BoltzTraP2 26.3.1", "known_error": "In our tests on 28 metals, its plasma frequencies missed the measured ones by 13% in the median and were mostly too high, most of all in the magnets Fe and FeSn, at 1.7 and 2.6 times the measured."}, "notes": ["BoltzTraP2 interpolated the bands from 105 irreducible k-points. The sums over the Fermi surface are at 300 K, without spin–orbit coupling. The plasma frequency is Drude's, unscreened. All electrons are taken to have one mean free path λ, which isn't calculated. Correlations that make electrons heavier are left out.", "These are the figures of the magnetic order that is given, and can change much with that order.", "The remaining notes are on the crystal's structure and ground state.", "r²SCAN can give a metal moments that are too large, or that the real one lacks, and can choose the wrong order."], "values": {"plasma_frequency_eV": 2.86, "rms_fermi_velocity_1e5_m_per_s": 3.02, "resistivity_times_mean_free_path_1e-16_ohm_m2": 19.5, "lowest_plasma_frequency_eV": 2.61, "highest_plasma_frequency_eV": 2.98, "resistivity_times_mean_free_path_along_best_axis_1e-16_ohm_m2": 17.8, "resistivity_times_mean_free_path_along_worst_axis_1e-16_ohm_m2": 24.1, "spin_polarisation_of_current_percent": 13}, "structure": {"cell": {"a": 4.171, "c": 12.457}, "sites": [["Ti", "1a", 0, 0, 0], ["Ti", "2e", 0, 0.5, 0.5], ["Ti", "2g", 0, 0, 0.3267], ["Ti", "4i", 0, 0.5, 0.1573], ["In", "2h", 0.5, 0.5, 0.3291], ["Ga", "1c", 0.5, 0.5, 0]], "relaxed_in": "r²SCAN", "starting_structure": "a calculated one from the Alexandria database"}, "ground_state": {"method": "r²SCAN", "program": "dft", "energy_above_hull_meV_per_atom": 15, "magnetic_order": "ferromagnetic"}, "notes_on_the_results": {"notes": ["The plasma frequency is 2.98 eV in the ab plane and 2.61 along c, with a root mean square of 2.86.", "The resistivity times λ is 17.8 × 10⁻¹⁶ Ω m² in the ab plane and 24.1 along c, with a harmonic mean of 19.5.", "The mean plasma frequency is 2.15 eV for the majority spin and 1.88 eV for the minority spin, which add in squares. In these sums the two spins have 0.37 and 0.25 states per eV and atom, with root-mean-square velocities of 2.93 and 3.14 × 10⁵ m/s. With one relaxation time, the current's spin polarisation is 13%, in favour of the majority spin."]}, "run_times": {"this_property": ["r²SCAN single point with band energies, 3 runs (12 atoms, 400 k-points, spin-polarised): from 21 s (bands at 45 k-points) to 52 s (bands at 320 k-points) on 16 vCPUs, summing to 1.7 min.", "BoltzTraP2, band interpolation and Boltzmann transport, 2 runs (12 atoms): 5 s (19 bands, 45 irreducible k-points) and 6 s (20 bands, 105 irreducible k-points) on 4 vCPUs (AMD EPYC).", "Together these used 28 vCPU-minutes."]}}